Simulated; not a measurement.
{"formula": "La3Zn3SbSi2O14", "space_group": "P321", "property": "refractive index and optical absorption", "method": {"name": "r²SCAN by independent particles, moved to HSE06's gap, without excitons, local fields, phonons or spin–orbit coupling", "program": "dft", "known_error": "In our tests on 54 crystals with direct gaps over 1.2 eV, it missed the refractive index measured below the gap by 3% on average, while Abbe numbers were about a quarter too high, and absorption near the edge was often only half the measured."}, "notes": ["If p, d or f levels of Sb form a band edge, spin–orbit coupling mixes them, which can brighten a weak or forbidden transition, though not one that parity forbids, and can shrink the spread between polarisations. r²SCAN misplaces the f levels of La, so the transitions from or to them are unreliable.", "The remaining notes are on the crystal's structure and ground state.", "The gap in r²SCAN is typically 20 to 30% too narrow, by our tests."], "structure": {"cell": {"a": 8.27, "c": 5.162}, "sites": [["La", "3e", 0.4244, 0, 0], ["Zn", "3f", 0.7575, 0, 0.5], ["Sb", "1a", 0, 0, 0], ["Si", "2d", "1/3", "2/3", 0.5578], ["O", "2d", "1/3", "2/3", 0.243], ["O", "6g", 0.0876, 0.2271, 0.2176], ["O", "6g", 0.1618, 0.682, 0.691]], "relaxed_in": "r²SCAN", "starting_structure": "a calculated one from the Open Quantum Materials Database"}, "values": {"refractive_index_at_long_wavelengths": 1.84, "electronic_permittivity": 3.37, "refractive_index_at_589_nm": 1.86, "birefringence_at_long_wavelengths": 0.005, "birefringence_at_589_nm": 0.006, "abbe_number": 49, "onset_of_direct_absorption_at_1_per_μm_eV": 5.62, "onset_above_band_gap_eV": 0.4, "onset_of_direct_absorption_at_10_per_μm_eV": 6.3, "direct_absorption_at_589_nm_per_μm": 0, "efficiency_of_an_ideal_solar_cell_0.5_μm_thick_by_direct_absorption_percent": 0.0}, "ground_state": {"method": "r²SCAN", "program": "dft", "energy_above_hull_meV_per_atom": 2, "magnetic_order": "none"}, "notes_on_the_results": {"notes": ["Every transition is moved up by 1.20 eV, which makes the least direct gap 5.26 eV, as in HSE06. The band gap in HSE06 is 5.22 eV, and without phonons nothing is absorbed between the two.", "The transition across r²SCAN's least direct gap, at Γ, is weak: its Kane energy 2|p|²/m is 0.10 eV, as a mean over polarisations (0.15 across c and 0.00 along c). That is summed over the 2 transitions within about 0.03 eV of the lowest. The first transition at that point whose mean Kane energy is 1 eV or more lies 0.37 eV higher.", "Direct absorption that is under 1 per μm, but can still matter in a thick piece, begins at the least direct gap of 5.26 eV.", "Some polarisation reaches 1 per μm at 5.60 eV, and at 5.74 eV all of them do, a spread of 0.14 eV. By axis, it is first reached at 5.60 eV across c and 5.74 eV along c.", "Up to 12 eV, the mean ε₂, smoothed, has a peak of 4.7 at 9.5 eV.", "The onsets share the error of HSE06's gap. In our tests on crystals other than halides to which it gave 4 to 6 eV, HSE06 missed 14 measured band gaps by 0.4 eV on average, nearly always too narrow, and 28 edges of absorption by as much, either way."]}, "run_times": {"this_property": ["HSE06 single point with band energies (23 atoms, 36 k-points, bands at 3 k-points): 50 s on 16 vCPUs (AMD EPYC).", "r²SCAN single point with independent-particle optics, 2 runs (23 atoms, 72 k-points): 53 s (1 k-point for the optics, 76 empty bands) and 10 min (103 empty bands) on 4 vCPUs (AMD EPYC).", "Together these used 58 vCPU-minutes."]}}